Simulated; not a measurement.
{"formula": "Li2TlAsS4", "space_group": "I-42m", "property": "spin–orbit splittings at the band edges", "method": {"name": "r²SCAN with spin–orbit coupling", "program": "dft", "known_error": "In our tests on 11 semiconductors with no atom heavier than tellurium, r²SCAN's split-off energies were typically 5% under the measured ones (in Carrier and Wei, arXiv:cond-mat/0403409), while its gaps are usually too narrow, and its spin splittings have had only one test against measurement (Sakano et al., arXiv:1205.3005)."}, "notes": ["The bands, and so the gap, were made self-consistent with spin–orbit coupling, with no atom moved.", "Coordinates of k are in the reciprocal axes of the conventional cell.", "The remaining notes are on the crystal's structure and ground state.", "The gap in r²SCAN is typically 20 to 30% too narrow, by our tests."], "structure": {"cell": {"a": 6.634, "c": 8.245}, "sites": [["Li", "4d", 0, 0.5, 0.25], ["Tl", "2a", 0, 0, 0], ["As", "2b", 0, 0, 0.5], ["S", "8i", 0.1909, 0.1909, 0.3499]], "relaxed_in": "r²SCAN", "starting_structure": "a calculated one from the Alexandria database"}, "values": {"r²SCAN_gap_without_the_coupling_eV": 1.66, "r²SCAN_gap_with_the_coupling_eV": 1.64, "valence_top_at": "near k = (0.71, 0, 0)", "conduction_bottom_at": "zone-boundary point k = (0, 0, 1)", "valence_spin_splitting_meV": 17, "conduction_spin_splitting_meV": 0, "conduction_spin_splitting_coefficient_α_eV_Å": "under 0.05"}, "ground_state": {"method": "r²SCAN", "program": "dft", "energy_above_hull_meV_per_atom": 5, "magnetic_order": "none"}, "notes_on_the_results": {"notes": ["Without the coupling, neither edge is a threefold level that lies clear of the other bands, so no split-off energy is given.", "Spins at the valence edge: the band's two branches lie 17 meV apart. The edge is a valley away from the k-points at which time reversal makes them meet, so it has no linear coefficient.", "Spins at the conduction edge: the band's two branches lie within 1 meV of each other. Near the zone-boundary point k = (0, 0, 1) they have no splitting that is linear in k, or one with a coefficient under 0.05 eV Å. The fit gives about 0.026, which is too small to be resolved here."]}, "run_times": {"this_property": ["r²SCAN+SOC single point with band energies (8 atoms, 75 k-points, with a search for the band edges over many further k-points): 21 s on 16 vCPUs (Intel Xeon)."]}}